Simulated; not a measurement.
{"formula": "ZnAlON", "space_group": "Pmc2_1", "property": "piezoelectric response", "method": {"name": "r²SCAN, from the Berry phases and stresses of strained cells, the Born charges and the vibrations at Γ, at 0 K", "program": "dft", "known_error": "In our tests of r²SCAN on three crystals like wurtzite, d₃₃ was 2 to 20% from the measured one, and a soft crystal's coefficients, or those whose electrons' and atoms' parts largely cancel, can be much further off."}, "notes": ["The coefficients are the independent ones of one domain, in Voigt's notation, with x along a and y in the plane of a and b. e is for a held strain, and d for a free crystal. Both change sign in the inverted crystal.", "The remaining notes are on the crystal's structure and ground state.", "The gap of an oxide of Zn, Cd, In or tetravalent Sn in r²SCAN is often half the real one."], "structure": {"cell": {"a": 3.161, "b": 5.446, "c": 5.157}, "sites": [["Zn", "2a", 0, 0.1806, 0], ["Al", "2b", 0.5, 0.3437, 0.4848], ["O", "2a", 0, 0.1888, 0.5871], ["N", "2b", 0.5, 0.347, 0.1282]], "relaxed_in": "r²SCAN", "starting_structure": "a calculated one from the Open Quantum Materials Database"}, "values": {"largest_longitudinal_e_C_per_m2": 0.57, "largest_longitudinal_d_pC_per_N": 3.0, "largest_shear_d_pC_per_N": 6.0, "size_of_hydrostatic_d_pC_per_N": 2.3, "largest_longitudinal_g_mV_m_per_N": 35.4, "largest_thickness_coupling_k2_percent": 1.6, "largest_shear_thickness_coupling_k2_percent": 4.1, "largest_clamped_film_e31f_C_per_m2": 1.05, "largest_harvesting_figure_GPa": 11.5, "e_C_per_m2": {"e15": 0.36, "e24": 0.23, "e31": 0.92, "e32": 0.7, "e33": -0.38}, "d_pC_per_N": {"d15": 5.2, "d24": 4.7, "d31": 3.2, "d32": 2.1, "d33": -3.0}, "elastic_constants_GPa": {"C11": 298, "C12": 126, "C13": 99.4, "C22": 265, "C23": 84.7, "C33": 287, "C44": 48.3, "C55": 70.1, "C66": 75.1}}, "ground_state": {"method": "r²SCAN", "program": "dft", "energy_above_hull_meV_per_atom": 59, "magnetic_order": "none"}, "notes_on_the_results": {"notes": ["The longitudinal e is largest in size along (x, y, z) = (0.85, 0.00, 0.52), at +0.57 C/m². Of that, −0.29 comes from the electrons with the atoms held, and +0.86 from the atoms' shifts, to which the vibration at 541 cm⁻¹ (53% O, 34% Al and 11% N, by kinetic energy) gives +0.46.", "A plate's most nearly longitudinal thickness vibration has a coupling k² of up to 1.6%, with the plate's normal along (x, y, z) = (0.85, 0.00, 0.53). Along it, the static permittivity with the cell held is 8.7, and the stiffness against stretching is 273 GPa. A shear thickness vibration's k² is up to 4.1%, with the normal along (x, y, z) = (0.52, 0.00, 0.86). Its motion is along (x, y, z) = (0.88, 0.00, −0.48), with an e of 0.58 C/m² in size and a stiffness at zero field of 90.4 GPa. The static permittivity along that normal is 10.0.", "In a film that its substrate holds in the plane, the transverse coefficient e₃₁,f, which is the charge on its faces for a stretch in the plane, is up to 1.05 C/m² in size, with the film's normal along c. With that normal, e₃₁,f is +1.05 C/m² for a stretch along (x, y, z) = (1.00, 0.00, 0.00), against +0.81 for one across that. Of the +1.05, −0.51 comes from the electrons with the atoms held, and +1.56 from the atoms' shifts. The harvesting figure e₃₁,f²/ε is up to 11.5 GPa, with the normal along c, where the film's relative permittivity is 10.8.", "In size, the largest longitudinal d is 3.0 pC/N, along c. The largest voltage coefficient g of a plate with electrodes on its faces, which is d over the free crystal's permittivity, both along its normal, is 35.4 mV m/N, along (x, y, z) = (0.88, 0.00, 0.47). The largest shear coefficient of any cut is 6.0 pC/N in size, with the field along (x, y, z) = (0.51, 0.00, 0.86), and the shear in a plane that contains the field. The hydrostatic coefficient, which is the polarisation that an equal pressure on all sides gives, is 2.3 pC/N in size. For a field along the polar axis, in whichever sense gives the larger result, the least of the three principal strain coefficients is −3.0 pC/N.", "The remaining notes are on the crystal's structure and ground state.", "The crystal lies 59 meV per atom above another structure of this formula, one from OQMD in space group Pmc2_1 too but with its atoms arranged differently."]}, "run_times": {"this_property": ["r²SCAN DFPT Γ-point phonons, permittivity and Born charges with their ground state (8 atoms, 168 k-points, further k-points of its own for the field's response): 21 s on 16 vCPUs (AMD EPYC).", "r²SCAN single point with Berry-phase polarisation, 7 runs (8 atoms, 462 k-points): 9 to 11 s each on 4 vCPUs (AMD EPYC), summing to 68 s.", "Together these used 10 vCPU-minutes."]}}